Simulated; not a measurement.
{"formula": "TaPd8Al2", "space_group": "C2/m", "property": "electric field gradients and quadrupole couplings", "method": {"name": "r²SCAN", "program": "our DFT code", "known_error": "In our tests on 74 crystals, 83 quadrupole couplings of various elements lay typically 10% from the measured ones, and within 25% four times in five, though small ones can be far off."}, "notes": ["The gradients are for atoms at rest. Vzz is the tensor's principal value of largest size. A coupling is the size of eQVzz/h, for the isotope's tabulated quadrupole moment Q (Stone, IAEA, INDC(NDS)-0833, 2021). A site's number counts its element's sites in the structure's order.", "Spin–orbit coupling is left out, which can move the gradients at and beside Ta. In our tests it moved some heavy elements' by next to nothing, and Bi's in Bi₂Se₃ by over half."], "caution": "Some of these results are doubtful; see the notes after them.", "structure": {"cell": {"a": 13.735, "b": 4.032, "c": 6.295, "beta": 110.75}, "sites": [["Ta", "2a", 0, 0, 0], ["Pd", "4i", 0.1099, 0, 0.4599], ["Pd", "4i", 0.1779, 0, 0.9283], ["Pd", "4i", 0.35, 0, 0.7945], ["Pd", "4i", 0.4618, 0, 0.2686], ["Al", "4i", 0.2859, 0, 0.3446]], "relaxed_in": "r²SCAN", "starting_structure": "a calculated one from the Alexandria database"}, "values": {"sites": {"Ta": {"Vzz_1e21_V_per_m2": -6.02, "asymmetry": 0.54, "isotope": "181Ta", "quadrupole_coupling_size_MHz": 462, "highest_NQR_line_MHz": 95.9}, "Pd1": {"Vzz_1e21_V_per_m2": 4.64, "asymmetry": 0.51, "isotope": "105Pd", "quadrupole_coupling_size_MHz": 74.0, "highest_NQR_line_MHz": 21.2}, "Pd2": {"Vzz_1e21_V_per_m2": 3.62, "asymmetry": 1.0, "isotope": "105Pd", "quadrupole_coupling_size_MHz": 57.7, "highest_NQR_line_MHz": 15.3}, "Pd3": {"Vzz_1e21_V_per_m2": -8.03, "asymmetry": 0.59, "isotope": "105Pd", "quadrupole_coupling_size_MHz": 128, "highest_NQR_line_MHz": 36.3}, "Pd4": {"Vzz_1e21_V_per_m2": -5.4, "asymmetry": 0.3, "isotope": "105Pd", "quadrupole_coupling_size_MHz": 86.2, "highest_NQR_line_MHz": 25.4}, "Al": {"Vzz_1e21_V_per_m2": 1.2, "asymmetry": 0.81, "Vzz_axis": "at 74° to its shortest bond (to Pd)", "isotope": "27Al", "quadrupole_coupling_size_MHz": 4.27, "highest_NQR_line_MHz": 1.17}}}, "ground_state": {"method": "r²SCAN", "program": "our DFT code", "energy_above_hull_meV_per_atom": 57, "magnetic_order": "none"}, "notes_on_the_results": {"notes": ["By Löwdin's projections, Al's p orbital along the axis of Vzz holds 0.71 electrons, and the two across it 0.76 each on average. These counts move charge from anions to cations, so they compare only between sites with like neighbours, and to about 0.03 electron. In our tests an imbalance of under 0.2 electron followed the gradient poorly.", "The gradient at Pd1, Pd2, Pd3 and Pd4 is what is left of large parts that cancel. In our repeats of gradients over 0.3 × 10²¹ V/m² that passed our other checks, our DFT code's and VASP's sizes differed by over a quarter at 3 of 36 sites of Pd and 12 of 55 of Pt.", "At Ta, Pd1, Pd2, Pd3 and Pd4, a coarser mesh of k-points may change the gradient by up to a quarter, or by 0.04 × 10²¹ V/m² where it is small.", "Where the asymmetry is near 1, Vzz's sign and axis say little."]}, "run_times": {"this_property": ["Our DFT code, r²SCAN single point with electric field gradients, 2 runs (11 atoms): 21 s (576 k-points) and 34 s (1,250 k-points) on 16 vCPUs (Intel Xeon).", "Our DFT code, r²SCAN single point (11 atoms, 576 k-points): 25 s on 16 vCPUs (Intel Xeon).", "Together these used 21 vCPU-minutes."]}}